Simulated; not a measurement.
{"formula": "MnAlSi", "space_group": "I4mm", "property": "doping limits", "method": {"name": "r²SCAN supercells of the charged native defects, at one k-point, relaxed in VASP, given their energies by single points in our DFT code, corrected for their size, and set against HSE06's band edges", "program": "VASP 6.6.1 for the supercells' structures, with our DFT code for their energies, our DFT code for the band edges and the permittivity, and pydefect 0.10.1 for the correction", "known_error": "Where two crystals' limits differed by 0.75 eV or more, the one with the lower value had reached the higher measured carrier density in 26 of 26 p-type pairs, mostly against three oxides, and 36 of 47 n-type ones, and in wide gaps the limits can be too hopeful by 0.7 eV or more. Those tests had VASP's energies for the supercells, and not our DFT code's. The cells weren't relaxed again in our DFT code, which would usually change the energies only slightly."}, "notes": ["Those differ slightly, which adds to the error of any difference between the runs, and can by itself fail a check.", "The limits are from vacancies of Mn, Al and Si; interstitial Mn, Al and Si; the antisites Mn on Al, Mn on Si, Al on Mn, Al on Si, Si on Mn and Si on Al. Net charges are in brackets, with any spin. The elements' usual charges are no guide here, so each is taken with its electrons paired at growing charges of both signs, up to one that is too great for it, and beyond 4 only as far as its ions' full charges lead. Unpaired electrons are tried where one of those states has a level for them. A listed state needn't be the defect's stable one anywhere in the gap, and at a high charge may include carriers that the host traps beside it. A defect that rebuilds its bonds in a way that wasn't calculated may cost less, which would make a limit too hopeful. The supercell has 60 atoms, and its images lie 9.5 Å apart. There, at one mean-value k-point, away from Γ, VASP relaxed 155 defect structures with PBEsol, and then, with r²SCAN, each defect's best at each charge that it held. A relaxation stops, often at its first step in the second functional, once it is predicted to gain under 4 meV more in the first or 8 meV in the second, and that gain is counted. One that runs out of steps may have up to 50 meV left. The size correction (after Kumagai and Oba) uses a static permittivity of 37 to 43 by axis.", "A limit is the Fermi level at which the first of these native defects costs nothing, and says nothing of whether a dopant dissolves or is shallow.", "The remaining notes are on the crystal's structure and ground state.", "In an intermetallic compound, boride, carbide or silicide of a transition metal, the gap in r²SCAN can be too wide as well as too narrow."], "values": {"host_band_gap_eV": 2.04, "p_type_limit_above_valence_band_eV": 0.86, "n_type_limit_below_conduction_band_eV": 0.55, "growth_for_these_limits": "the best for each doping"}, "structure": {"cell": {"a": 2.998, "c": 7.925}, "sites": [["Mn", "2a", 0, 0, 0], ["Al", "2a", 0, 0, 0.3272], ["Si", "2a", 0, 0, 0.6419]], "relaxed_in": "r²SCAN", "starting_structure": "a calculated one from the Alexandria database"}, "ground_state": {"method": "r²SCAN", "program": "our DFT code", "energy_above_hull_meV_per_atom": 30, "magnetic_order": "none"}, "notes_on_the_results": {"notes": ["Aligned by the mean electrostatic potential, HSE06's valence-band top lies 0.72 eV below r²SCAN's, and its conduction-band bottom 0.46 eV above r²SCAN's, whose gap is 0.87 eV with the supercell's settings. The chemical potentials are bounded by the crystal's competing phases, calculated in our DFT code with r²SCAN at 0 K. Any lower form of its own formula is ignored.", "The formation energies and limits are from single points in our DFT code with r²SCAN, at the same k-point, on the structures that VASP relaxed in that functional. The elements' energies are our DFT code's too, as the chemical potentials are. The structures, the spins and the orbitals that decide which states count are VASP's. So are r²SCAN's own gap and band edges above. For interstitial Al (2−, spin 1/2) our DFT code didn't reach VASP's electronic state, so the energy is VASP's, plus the two codes' difference at that defect's nearest other charge, if it has one.", "p-type limit: 0.86 eV, counted from the valence-band top into the gap. With the Fermi level there, Si on Al (+) costs nothing. This is in the growth that favours p-type doping most, with chemical potentials, counted from the elements at 0 K, of −0.52 eV for Mn, −0.14 eV for Al and −0.21 eV for Si, in equilibrium with solid Mn₃Al₉Si from the Materials Project and solid Mn₃Al₅ from Alexandria. The limit depends on how stable solid Mn₃Al₅ really is, for which only a predicted structure was used.", "In that growth, with the Fermi level at the valence-band top, the formation energies, in the order in which the donors would pin it, are −0.86 eV for Si on Al (+), −0.25 eV for Mn on Al (3+, spin 1/2), 0.36 eV for Mn on Al (4+), 0.31 eV for Al on Mn (2+), 0.48 eV for Si on Mn (3+), 0.65 eV for Mn on Si (2+, spin 1/2), 1.32 eV for Mn on Si (3+), 0.94 eV for Mn on Al (2+, spin 1), 2.30 eV for interstitial Si (4+), 0.79 eV for Mn on Al (+, spin 3/2), 3.38 eV for interstitial Si (3+, spin 1/2), 4.07 eV for interstitial Mn (3+), 4.10 eV for interstitial Al (3+), 1.90 eV for Mn on Si (+, spin 1), 4.80 eV for interstitial Mn (2+, spin 1/2), 4.93 eV for interstitial Si (2+), 2.64 eV for the Mn vacancy (+), 5.28 eV for interstitial Al (2+, spin 1/2), 5.92 eV for interstitial Mn (+, spin 1) and 6.59 eV for interstitial Al (+, spin 1). Where a defect costs more at a greater charge, by these energies it never takes that charge with the Fermi level in the gap. Si on Al (+) has 5 Mn at 2.45 to 2.55 Å, 5 Si at 2.48 to 2.59 Å and 4 Al at 3.02 Å, where Al had 5 Si at 2.49 to 2.58 Å, 5 Mn at 2.52 to 2.59 Å and 4 Al at 3.00 Å.", "n-type limit: 0.55 eV, counted from the conduction-band bottom into the gap. With the Fermi level there, Al on Si (−) costs nothing. This is in the growth that favours n-type doping most, with chemical potentials, counted from the elements at 0 K, of −0.71 eV for Mn, −0.16 eV for Al and 0.00 eV for Si, in equilibrium with elemental Si and solid Mn₄Si₇ from our own calculations. The limit depends on how stable solid Mn₄Si₇ really is, for which only a predicted structure was used.", "In that growth, with the Fermi level at the conduction-band bottom, the formation energies, in the order in which the acceptors would pin it, are −0.55 eV for Al on Si (−), −1.17 eV for the Si vacancy (4−), −0.78 eV for the Al vacancy (3−), −0.16 eV for Mn on Al (4−, spin 1), 0.16 eV for Mn on Si (2−, spin 5/2), 0.29 eV for Mn on Al (3−, spin 5/2), 0.69 eV for Mn on Al (2−, spin 2), 1.47 eV for Mn on Si (3−), 0.57 eV for Mn on Al (−, spin 5/2), 0.70 eV for the Mn vacancy (−), 1.05 eV for Mn on Si (−, spin 2), 6.10 eV for interstitial Mn (3−), 6.12 eV for interstitial Mn (2−, spin 1/2), 7.24 eV for interstitial Si (2−), 7.89 eV for interstitial Al (2−, spin 1/2), 6.62 eV for interstitial Mn (−, spin 1), 7.16 eV for interstitial Si (−, spin 1/2) and 10.00 eV for interstitial Al (−). Where a defect costs more at a greater charge, by these energies it never takes that charge with the Fermi level in the gap. Al on Si (−) has 5 Mn at 2.47 to 2.81 Å, 5 Al at 2.52 to 2.58 Å and 4 Si at 2.97 Å, where Si had 5 Mn at 2.40 to 2.84 Å, 5 Al at 2.49 to 2.58 Å and 4 Si at 3.00 Å.", "The Mn vacancy (3+), the Mn vacancy (2+), the Al vacancy (+), the Si vacancy (2+), the Si vacancy (+), interstitial Mn (5+), interstitial Mn (4+), Mn on Si (5+), Mn on Si (4+), Al on Mn (4+), Al on Mn (3+), Al on Si (+), Si on Al (3+), Si on Al (2+), the Al vacancy (−) and the Si vacancy (2−) are left out, since each doesn't hold that charge here, and takes electrons from the valence band or from distant atoms. Si on Mn (+), the Mn vacancy (3−), the Mn vacancy (2−), interstitial Al (3−), interstitial Si (4−), interstitial Si (3−), Al on Mn (2−), Al on Mn (−), Al on Si (3−), Al on Si (2−), Si on Mn (−) and Si on Al (−) are left out, since each doesn't hold that charge here, and gives electrons to the conduction band or to distant atoms. Whether a defect holds a charge was tested only in PBEsol or r²SCAN, so a state that is left out might be held with the Fermi level between r²SCAN's band edge and HSE06's. A hole or an electron in a wide orbital that is made of a band's own states is taken to move with that band's edge from r²SCAN to HSE06. The formation energies above include that change, which is 1.43 eV for the Mn vacancy (+), 0.72 eV for Mn on Al (2+, spin 1), 0.72 eV for Mn on Si (+, spin 1), 1.83 eV for interstitial Al (−), 0.92 eV for interstitial Al (2−, spin 1/2), 0.92 eV for interstitial Si (2−), 0.46 eV for interstitial Si (−, spin 1/2), 0.46 eV for Mn on Al (2−, spin 2) and 0.46 eV for Mn on Al (3−, spin 5/2).", "The remaining notes are on the crystal's structure and ground state.", "The crystal lies 30 meV per atom above another structure of this formula, one from our own calculations in space group P4/nmm."]}, "run_times": {"this_property": ["Our DFT code, r²SCAN single point (3 atoms, 243 k-points): 5 s on 4 vCPUs (AMD EPYC).", "Our DFT code, HSE06 single point with band energies (3 atoms, 512 k-points, bands at 5 k-points): 7.5 min on 16 vCPUs (AMD EPYC).", "Our DFT code, r²SCAN single point with band energies (3 atoms, 512 k-points, bands at 4 k-points): 5 s on 4 vCPUs (AMD EPYC).", "Our DFT code, r²SCAN DFPT Γ-point phonons, permittivity and Born charges with their ground state (3 atoms, 800 k-points, further k-points of its own for the field's response): 6 s on 16 vCPUs (AMD EPYC).", "pydefect, finite-size charge corrections, 218 runs: 2 to 4 s each on 4 vCPUs, summing to 8.0 min.", "Our DFT code, r²SCAN single point, 39 runs (1 k-point): from 33 s (60 atoms, charged cell) to 7.2 min (60 atoms, spin-polarised, charged cell) on 4 vCPUs (Intel Xeon), summing to 79 min.", "Its runs, timed or not, include those on the perfect crystal, and any on an element, but not those behind its hull of competing phases."]}}